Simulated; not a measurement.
{"formula": "KBaMnCl5", "space_group": "C2/c", "property": "Bader charges", "method": {"name": "r²SCAN+U+rVV10 (U = 1.7 eV on Mn), with Bader's analysis of the density", "program": "our DFT code", "known_error": "In our tests on over 100 crystals, our DFT code's and VASP's mean charges of an element differed by 0.01 e in the median, and by about 0.3 e at most, in perchlorates, where our DFT code's match a calculation with all the electrons."}, "notes": ["A Bader charge is not an oxidation state: in a salt it's usually smaller, and in an alloy it also counts how the atoms share the space.", "Our own script averages the atoms' charges, and gives any maximum of the density on a bond between two like atoms of a non-metal or metalloid to those atoms.", "The remaining notes are on the crystal's structure and ground state.", "In our tests on five chlorides and bromides, the gap in r²SCAN with a U was up to 1.5 eV too narrow.", "r²SCAN+U+rVV10 can choose the wrong magnetic order, or give one to a crystal that really has none."], "caution": "The crystal's structure or ground state is in some doubt; see the notes after the results.", "structure": {"cell": {"a": 9.026, "b": 12.556, "c": 10.041, "beta": 108.9}, "sites": [["K", "4e", 0, 0.3641, 0.25], ["Ba", "4a", 0, 0, 0], ["Mn", "4e", 0, 0.6827, 0.25], ["Cl", "4e", 0, 0.123, 0.25], ["Cl", "8f", 0.1493, 0.2021, 0.6566], ["Cl", "8f", 0.1513, 0.43, 0.9353]], "relaxed_in": "r²SCAN+U+rVV10 (U = 1.7 eV on Mn)", "starting_structure": "a calculated one from the Alexandria database"}, "values": {"mean_charges_e": {"K": 0.88, "Ba": 1.62, "Mn": 1.42, "Cl": -0.78}, "mean_basin_volumes_Å3": {"K": 22.9, "Ba": 27.8, "Mn": 14.3, "Cl": 38.2}}, "ground_state": {"method": "r²SCAN+U+rVV10", "program": "our DFT code", "energy_above_hull_meV_per_atom": 131, "magnetic_order": "ferromagnetic", "kind_of_order_is_decided_in_this_method": false}, "notes_on_the_results": {"notes": ["The basins leave out 5% of the cell, where the density is under 0.001 electrons per bohr³.", "The remaining notes are on the crystal's structure and ground state.", "The magnetic order is undecided, since the lowest states are too close to rank with confidence.", "The gap depends on the order: in r²SCAN+U+rVV10 and on the same k-points, another state, with opposed spins and no net moment, has a gap that is 0.22 eV wider."]}, "run_times": {"this_property": ["Our DFT code, r²SCAN+U+rVV10 single point with Bader charges (16 atoms, 84 k-points, spin-polarised): 69 s on 16 vCPUs (Intel Xeon)."]}}